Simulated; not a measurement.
{"formula": "Sc4SeS5", "space_group": "C2/m", "property": "electric field gradients and quadrupole couplings", "method": {"name": "r²SCAN", "program": "dft", "known_error": "In our tests on 74 crystals, 83 quadrupole couplings of various elements lay typically 10% from the measured ones, and within 25% four times in five, though small ones can be far off."}, "notes": ["The gradients are for atoms at rest. Vzz is the tensor's principal value of largest size. A coupling is the size of eQVzz/h, for the isotope's tabulated quadrupole moment Q (Stone, IAEA, INDC(NDS)-0833, 2021). A site's number counts its element's sites in the structure's order."], "caution": "Some of these results are doubtful; see the notes after them.", "structure": {"cell": {"a": 16.132, "b": 3.732, "c": 7.65, "beta": 105.49}, "sites": [["Sc", "4i", 0.1809, 0, 0.1175], ["Sc", "4i", 0.495, 0, 0.7297], ["Se", "2a", 0, 0, 0], ["S", "2c", 0, 0, 0.5], ["S", "4i", 0.3386, 0, 0.1343], ["S", "4i", 0.3379, 0, 0.674]], "relaxed_in": "r²SCAN", "starting_structure": "a calculated one from the Alexandria database"}, "values": {"sites": {"Sc1": {"Vzz_1e21_V_per_m2": 2.99, "asymmetry": 0.13, "Vzz_axis": "at 29° to its shortest bond (to S)", "isotope": "45Sc", "quadrupole_coupling_size_MHz": 15.9, "highest_NQR_line_MHz": 3.41}, "Sc2": {"Vzz_1e21_V_per_m2": -4.44, "asymmetry": 0.07, "Vzz_axis": "towards a neighbouring S", "isotope": "45Sc", "quadrupole_coupling_size_MHz": 23.6, "highest_NQR_line_MHz": 5.06}, "Se": {"Vzz_1e21_V_per_m2": -5.53, "asymmetry": 0.83}, "S1": {"Vzz_1e21_V_per_m2": -6.32, "asymmetry": 0.04, "isotope": "33S", "quadrupole_coupling_size_MHz": 10.6, "highest_NQR_line_MHz": 5.3}, "S2": {"Vzz_1e21_V_per_m2": 1.29, "asymmetry": 0.97, "isotope": "33S", "quadrupole_coupling_size_MHz": 2.16, "highest_NQR_line_MHz": 1.24}, "S3": {"Vzz_1e21_V_per_m2": -0.62, "asymmetry": 0.73, "isotope": "33S", "quadrupole_coupling_size_MHz": 1.05, "highest_NQR_line_MHz": 0.568}}}, "ground_state": {"method": "r²SCAN", "program": "dft", "energy_above_hull_meV_per_atom": 95, "magnetic_order": "none"}, "notes_on_the_results": {"notes": ["Where the asymmetry is near 1, Vzz's sign and axis say little.", "The remaining notes are on the crystal's structure and ground state.", "In r²SCAN, a gap as narrow as this crystal's is often half the real one, or less."]}, "run_times": {"this_property": ["r²SCAN single point with electric field gradients (10 atoms, 200 k-points): 15 s on 4 vCPUs (AMD EPYC)."]}}